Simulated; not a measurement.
{"formula": "Ag2CO3", "space_group": "P31c", "property": "electric field gradients and quadrupole couplings", "method": {"name": "r²SCAN", "program": "dft", "known_error": "In our tests on 74 crystals, 83 quadrupole couplings of various elements lay typically 10% from the measured ones, and within 25% four times in five, though small ones can be far off."}, "notes": ["The gradients are for atoms at rest. Vzz is the tensor's principal value of largest size. A coupling is the size of eQVzz/h, for the isotope's tabulated quadrupole moment Q (Stone, IAEA, INDC(NDS)-0833, 2021). A site's number counts its element's sites in the structure's order.", "The remaining notes are on the crystal's structure and ground state.", "A real form can lie above another if it is made at high pressure or temperature. DFT can also misrank two forms, as r²SCAN puts rutile above anatase, and hcp Co above bcc.", "r²SCAN puts Cu's and Ag's filled d levels too high, so such a compound's gap is typically 0.8 to 1.5 eV too narrow, and can close."], "caution": "Some of these results are doubtful; see the notes after them.", "values": {"sites": {"Ag1": {"Vzz_1e21_V_per_m2": -7.43, "asymmetry": 0.52}, "Ag2": {"Vzz_1e21_V_per_m2": -14.7, "asymmetry": 0.94}, "C1": {"Vzz_1e21_V_per_m2": 2.56, "asymmetry": 0.0}, "C2": {"Vzz_1e21_V_per_m2": 2.57, "asymmetry": 0.0}, "C3": {"Vzz_1e21_V_per_m2": 2.76, "asymmetry": 0.0}, "O1": {"Vzz_1e21_V_per_m2": 12.3, "asymmetry": 0.52, "Vzz_axis": "at right angles to c (towards a neighbouring C)", "isotope": "17O", "quadrupole_coupling_size_MHz": 7.62, "highest_NQR_line_MHz": 2.18}, "O2": {"Vzz_1e21_V_per_m2": 12.4, "asymmetry": 0.49, "Vzz_axis": "at right angles to c (towards a neighbouring C)", "isotope": "17O", "quadrupole_coupling_size_MHz": 7.65, "highest_NQR_line_MHz": 2.2}, "O3": {"Vzz_1e21_V_per_m2": 12.4, "asymmetry": 0.8, "Vzz_axis": "at right angles to c (towards a neighbouring C)", "isotope": "17O", "quadrupole_coupling_size_MHz": 7.65, "highest_NQR_line_MHz": 2.09}}}, "structure": {"cell": {"a": 9.305, "c": 6.145}, "sites": [["Ag", "6c", 0.0187, 0.3499, 0], ["Ag", "6c", 0.0301, 0.6961, 0.2155], ["C", "2a", 0, 0, 0.1215], ["C", "2b", "1/3", "2/3", 0.2788], ["C", "2b", "1/3", "2/3", 0.7665], ["O", "6c", 0.0765, 0.1593, 0.6221], ["O", "6c", 0.1741, 0.5796, 0.2784], ["O", "6c", 0.2375, 0.5075, 0.7648]], "relaxed_in": "r²SCAN", "starting_structure": "a calculated one from the Materials Project"}, "ground_state": {"method": "r²SCAN", "program": "dft", "energy_above_hull_meV_per_atom": 28, "magnetic_order": "none"}, "notes_on_the_results": {"notes": ["By Löwdin's projections, O1's p orbital along the axis of Vzz holds 1.44 electrons, and the two across it 1.74 each on average; O2's p orbital along the axis of Vzz holds 1.44 electrons, and the two across it 1.74 each on average; O3's p orbital along the axis of Vzz holds 1.44 electrons, and the two across it 1.75 each on average. These counts move charge from anions to cations, so they compare only between sites with like neighbours, and to about 0.03 electron. In our tests such counts followed large changes of a gradient, but not always those of about 10%.", "Where the asymmetry is near 1, Vzz's sign and axis say little.", "The remaining notes are on the crystal's structure and ground state.", "The crystal lies 28 meV per atom above another structure of this formula, a measured one (COD 1007035) in space group P2_1/m."]}, "run_times": {"this_property": ["r²SCAN single point with electric field gradients (36 atoms, 96 k-points): 18 s on 16 vCPUs (AMD EPYC).", "r²SCAN single point (36 atoms, 96 k-points): 22 s on 16 vCPUs (AMD EPYC).", "Together these used 11 vCPU-minutes."]}}